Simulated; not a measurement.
{"formula": "Cs2BiCuBr6", "space_group": "Fm-3m", "property": "Bader charges", "method": {"name": "r²SCAN+rVV10, with Bader's analysis of the density", "program": "our DFT code", "known_error": "In our tests on over 100 crystals, our DFT code's and VASP's mean charges of an element differed by 0.01 e in the median, and by about 0.3 e at most, in perchlorates, where our DFT code's match a calculation with all the electrons."}, "notes": ["A Bader charge is not an oxidation state: in a salt it's usually smaller, and in an alloy it also counts how the atoms share the space.", "Our own script averages the atoms' charges, and gives any maximum of the density on a bond between two like atoms of a non-metal or metalloid to those atoms.", "The values leave out spin–orbit coupling.", "The remaining notes are on the crystal's structure and ground state.", "r²SCAN binds monovalent Cu in halides too weakly against divalent Cu and the metal, by 0.3 to 0.5 eV for each Cu atom in our tests against measurement. So it makes the real CuCl, CuBr and CuI unstable, and halides with less Cu too stable.", "r²SCAN+rVV10 puts Cu's and Ag's filled d levels too high, so such a compound's gap is typically 1 to 2 eV too narrow, and can close.", "With spin–orbit coupling a gap in r²SCAN+rVV10 is usually too narrow, so it needn't be nearer the real one than the gap without."], "structure": {"cell": {"a": 10.953}, "sites": [["Cs", "8c", 0.25, 0.25, 0.25], ["Bi", "4a", 0, 0, 0], ["Cu", "4b", 0.5, 0.5, 0.5], ["Br", "24e", 0.2609, 0, 0]], "relaxed_in": "r²SCAN+rVV10", "starting_structure": "a calculated one from the Alexandria database"}, "values": {"mean_charges_e": {"Cs": 0.86, "Bi": 1.43, "Cu": 0.66, "Br": -0.63}, "mean_basin_volumes_Å3": {"Cs": 38.6, "Bi": 22.0, "Cu": 12.6, "Br": 36.1}}, "ground_state": {"method": "r²SCAN+rVV10", "program": "our DFT code", "energy_above_hull_meV_per_atom": 12, "magnetic_order": "none"}, "run_times": {"this_property": ["Our DFT code, r²SCAN+rVV10 single point with Bader charges (10 atoms, 5×5×5 k-mesh): 25 s on 4 vCPUs (Intel Xeon)."]}}